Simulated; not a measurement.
{"formula": "BaLa4Cr4TiO15", "space_group": "Cmmm", "property": "effective masses", "method": {"name": "r²SCAN+U without spin–orbit coupling or phonons, as the bare bands' conductivity masses, averaged over each edge's carriers at 300 K", "program": "The DFT code and BoltzTraP2 26.3.1"}, "notes": ["A carrier's mass is the harmonic mean over directions.", "The distance to the next band is the least at one k-point, among the states within 0.1 eV of the edge.", "The moments are held in their order, which a real crystal may have lost at 300 K. Another order, even of nearly the same energy, can halve or double a heavy mass.", "Values are capped at 50 mₑ. A heavier mass is only rough, and the interpolation's noise can make it far too light.", "The calculated cell is nearly 10 copies of a smaller one. That folds the bands, so the next band can be the same one, brought from another wavevector.", "These masses can depend strongly on the U, and with the same U two codes differed by a quarter in one of our tests. Real carriers in such a crystal may hop as small polarons, which are left out.", "The remaining notes are on the crystal's structure and ground state.", "In our tests on oxides, the gap in r²SCAN with a U missed measured ones by 0.5 eV on average, and was about as often too wide as too narrow.", "r²SCAN+U can choose the wrong magnetic order, or give one to a crystal that really has none."], "caution": "Some of these results are doubtful; see the notes after them.", "values": {"electron_mass_mₑ": 3.8, "electron_masses_by_direction_mₑ": {"along c": 1.3, "along a": "over 50", "along b": "over 50"}, "electron_density_of_states_mass_mₑ": 7.9, "effective_density_of_conduction_states_at_300_K_per_cm3": 5.6e+20, "distance_to_the_next_conduction_band_of_its_spin_eV": 0.12, "hole_mass_mₑ": 6.0, "hole_masses_by_direction_mₑ": {"along c": 2.9, "along a": 7.4, "along b": "over 50"}, "hole_density_of_states_mass_mₑ": 12, "effective_density_of_valence_states_at_300_K_per_cm3": 1e+21, "distance_to_the_next_valence_band_of_its_spin_eV": 0.0}, "structure": {"cell": {"a": 5.537, "b": 27.493, "c": 3.899}, "sites": [["Ba", "2a", 0, 0, 0], ["La", "4i", 0, 0.1997, 0], ["La", "4i", 0, 0.3969, 0], ["Cr", "4j", 0, 0.101, 0.5], ["Cr", "4j", 0, 0.2994, 0.5], ["Ti", "2c", 0.5, 0, 0.5], ["O", "2b", 0.5, 0, 0], ["O", "4f", 0.25, 0.25, 0.5], ["O", "4i", 0, 0.1049, 0], ["O", "4i", 0, 0.3004, 0], ["O", "8q", 0.2375, 0.4478, 0.5], ["O", "8q", 0.2498, 0.3492, 0.5]], "relaxed_in": "r²SCAN+U (U = 1 eV on Cr and 1.4 eV on Ti)", "starting_structure": "a calculated one from the Materials Project"}, "ground_state": {"method": "r²SCAN+U", "program": "dft", "energy_above_hull_meV_per_atom": 29, "magnetic_order": "antiferromagnetic"}, "notes_on_the_results": {"notes": ["Electrons: 1.28 mₑ along c, 220 along a and 2100 along b, with a harmonic mean of 3.81. Their density-of-states mass, with all bands and valleys, is 7.94 mₑ. At the edge's own wavevector, the next band of its spin lies 0.14 eV higher. Among the states within 0.1 eV of the edge, that vertical distance falls to about 0.12 eV.", "Holes: 2.85 mₑ along c, 7.41 along a and 67 along b, with a harmonic mean of 5.98. Their density-of-states mass, with all bands and valleys, is 12.0 mₑ. At the edge's own wavevector, the next band of its spin lies 0.04 eV lower. Among the states within 0.1 eV of the edge, that vertical distance falls to zero."], "on_the_method": {"known_error": "We have no test on magnets or on bands as narrow as its electrons' and holes', whose masses depend strongly on the functional and the U, and whose real carriers often hop as small polarons."}}, "run_times": {"this_property": ["r²SCAN+U single point with band energies, 6 runs (50 atoms, 60 k-points, spin-polarised): from 71 s (bands at 34 k-points) to 4.2 min (bands at 160 k-points) on 16 vCPUs (AMD EPYC), summing to 20 min.", "BoltzTraP2, band interpolation and Boltzmann transport (50 atoms, 32 bands, 177 irreducible k-points): 7 s on 4 vCPUs (Intel Xeon).", "Together these used 5.4 vCPU-hours."]}}